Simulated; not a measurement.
{"formula": "Ba2Ag8Se7", "space_group": "Pmn2_1", "property": "refractive index and optical absorption", "method": {"name": "r²SCAN by independent particles, moved to HSE06's gap, without excitons, local fields, phonons or spin–orbit coupling", "program": "dft", "known_error": "In our tests on 54 crystals with direct gaps over 1.2 eV, it missed the refractive index measured below the gap by 3% on average, while Abbe numbers were about a quarter too high, and absorption near the edge was often only half the measured."}, "notes": ["Local fields, which are strong in a molecule or a molecular ion, would lower the index most along its bonds, and can halve the birefringence.", "The onsets share the error of HSE06's gap. In our tests on 80 compounds of Cu or Ag, HSE06 missed the measured gap by 0.35 eV on average, and was usually too narrow.", "The remaining notes are on the crystal's structure and ground state.", "r²SCAN puts Cu's and Ag's filled d levels too high, so such a compound's gap is typically 0.6 to 1.1 eV too narrow, and can close."], "structure": {"cell": {"a": 16.35, "b": 11.359, "c": 4.524}, "sites": [["Ag", "2a", 0, 0.0765, 0], ["Ag", "2a", 0, 0.6879, 0.1223], ["Ag", "4b", 0.1045, 0.9805, 0.4897], ["Ag", "4b", 0.1462, 0.7149, 0.4759], ["Ag", "4b", 0.2118, 0.8689, 0.9825], ["Ba", "4b", 0.1357, 0.3787, 0.9885], ["Se", "2a", 0, 0.286, 0.4804], ["Se", "2a", 0, 0.5028, 0.5044], ["Se", "2a", 0, 0.8074, 0.6361], ["Se", "4b", 0.1569, 0.0811, 0.0024], ["Se", "4b", 0.2193, 0.644, 0.9869]], "relaxed_in": "r²SCAN", "starting_structure": "a guess, made by putting other elements into another crystal's structure, and relaxing or resizing it with learned potentials"}, "values": {"refractive_index_at_long_wavelengths": 2.86, "electronic_permittivity": 8.2, "refractive_index_at_589_nm": 3.59, "refractive_index_at_589_nm_by_polarisation": {"along a": 3.42, "along b": 3.95, "along c": 3.37}, "birefringence_at_long_wavelengths": 0.281, "birefringence_at_589_nm": 0.576, "abbe_number": null, "onset_of_direct_absorption_at_1_per_μm_eV": 1.62, "onset_above_band_gap_eV": 0.36, "onset_of_direct_absorption_at_10_per_μm_eV": 2.07, "direct_absorption_at_589_nm_per_μm": 12, "efficiency_of_an_ideal_solar_cell_0.5_μm_thick_by_direct_absorption_percent": 21.7}, "ground_state": {"method": "r²SCAN", "program": "dft", "energy_above_hull_meV_per_atom": 0, "magnetic_order": "none"}, "notes_on_the_results": {"notes": ["Every transition is moved up by 0.46 eV, which makes the least direct gap 1.60 eV, as in HSE06. The band gap in HSE06 is 1.26 eV, and without phonons nothing is absorbed between the two.", "The transition across r²SCAN's least direct gap, at Γ, is weak: its Kane energy 2|p|²/m is 0.02 eV, as a mean over polarisations (0.00 along a, 0.00 along b and 0.05 along c). The first transition at that point whose mean Kane energy is 1 eV or more lies 0.54 eV higher.", "Some polarisation reaches 1 per μm at 1.60 eV, and at 1.85 eV all of them do, a spread of 0.24 eV. By axis, it is first reached at 1.85 eV along a, 1.60 eV along b and 1.62 eV along c.", "Up to 9 eV, the mean ε₂, smoothed by 0.1 eV, has peaks of 5.8 at 2.3 eV, 7.6 at 3.8 eV and 8.8 at 5.0 eV.", "Light of 589 nm lies above the direct gap, so the index there is the real part of a complex one, which we haven't tested and which can change fast with the wavelength. The mean index doesn't rise from 656 nm to 486, where it is 3.44 and 3.05, so it has no Abbe number.", "Sunlight (AM1.5G) offers 37.0 mA/cm² above the band gap of 1.26 eV, of which a film 500 nm thick on a mirror, with no reflection at its front, absorbs 24.6 by direct transitions. With only the radiative loss of a perfect absorber with that gap, a film's efficiency would be 21.7%. With so indirect a gap a real film also absorbs with a phonon's help, as silicon does, and could be far more efficient."]}, "run_times": {"this_property": ["HSE06 single point with band energies (34 atoms, 10 k-points, bands at 6 k-points): 3.1 min on 32 vCPUs (Intel Xeon).", "HSE06 single point (34 atoms, 10 k-points): 1.8 min on 32 vCPUs (Intel Xeon).", "r²SCAN single point with independent-particle optics (34 atoms, 48 k-points, 457 bands, k·p interpolation between the k-points): 1.7 min on 16 vCPUs (AMD EPYC).", "r²SCAN single point with independent-particle optics (34 atoms, 48 k-points, 1 k-point for the optics, 70 empty bands): 2.0 min on 16 vCPUs (Intel Xeon).", "Together these used 3.6 vCPU-hours."]}}